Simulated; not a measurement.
{"formula": "Rb2LiUS4", "space_group": "P2/m", "property": "magnetic ground state among collinear orders", "method": {"name": "r²SCAN+rVV10", "program": "dft", "known_error": "On compounds of Ce, Yb and the actinides in our tests, it told rightly whether a magnet has a net moment or is an antiferromagnet in 29 of 41, and gave moments to 30 of 43 that have no magnetic order. Its competing phases and elements may have used any of our builds. Put on one zero, their energies agreed within 0.13 meV per atom in nine of ten, but about one magnetic run in fifty ended in another state."}, "notes": ["The moments are spins alone, and a site's is that within a sphere whose radius is about 0.4 of its atom's shortest bond.", "A label such as S1 counts that element's sites, in the structure's order.", "The values with spin–orbit coupling rest on a further run, with no atom moved and the spins started along c. All the others leave it out. A small change in an actinide's spin doesn't show that the coupling matters little.", "A partly filled 5f shell has several states in r²SCAN, and a calculation can end in one that is up to 0.1 eV per atom above the lowest, with another gap and another ranking of the magnetic orders.", "The moments on uranium are the spins alone, without the orbital moment, which opposes the spin and is usually as large or larger. The real moments on uranium, and their order, may be quite different, or they may vanish.", "r²SCAN puts the filled 5f levels of uranium too high and the empty ones too low, so the real gap may be much wider than r²SCAN's.", "With spin–orbit coupling a gap in r²SCAN+rVV10 is usually too narrow, so it needn't be nearer the real one than the gap without."], "caution": "Some of these results are doubtful; see the notes after them.", "values": {"magnetic_order": "antiferromagnetic", "kind_of_order_is_decided_in_this_method": true, "net_moment_μB_per_formula_unit": 0.0, "site_moments_μB": {"U": [1.17, -1.17], "S1": [0.07, -0.07]}, "with_spin_orbit": {"sizes_of_spin_moments_μB": {"U": 1.06}}, "without_it_on_the_same_k_points": {"sizes_of_spin_moments_μB": {"U": 1.17}}, "list_of_orders": [{"order": "the ground state's order (spins opposed in all of the U–U pairs at 4.11 Å, none at 6.70 Å and all at 7.86 Å)", "energy_meV_per_magnetic_atom": -4.5}, {"order": "spins opposed in all of the U–U pairs at 4.11 Å, none at 6.70 Å and none at 7.86 Å", "energy_meV_per_magnetic_atom": -4.4}, {"order": "spins opposed in all of the U–U pairs at 4.11 Å, all at 6.70 Å and none at 7.86 Å", "energy_meV_per_magnetic_atom": -3.3}, {"order": "spins opposed in all of the U–U pairs at 4.11 Å, all at 6.70 Å and all at 7.86 Å", "energy_meV_per_magnetic_atom": -3.0}, {"order": "parallel spins", "energy_meV_per_magnetic_atom": 0}]}, "structure": {"cell": {"a": 6.699, "b": 4.113, "c": 7.864, "beta": 107.01}, "sites": [["Rb", "1a", 0, 0, 0], ["Rb", "1e", 0.5, 0.5, 0], ["Li", "1f", 0, 0.5, 0.5], ["U", "1g", 0.5, 0, 0.5], ["S", "2m", 0.2535, 0, 0.6891], ["S", "2n", 0.2766, 0.5, 0.3134]], "relaxed_in": "r²SCAN+rVV10", "starting_structure": "a calculated one from the Alexandria database"}, "ground_state": {"method": "r²SCAN+rVV10", "program": "dft", "energy_above_hull_meV_per_atom": 31}, "notes_on_the_results": {"notes": ["By their coarse meshes of k-points, the list's energies can be several meV off.", "Spins are opposed in all of the U–U pairs at 4.11 Å. The spins form alternating (011) layers, 3.6 Å apart.", "This is the lowest state found from nine collinear starts. The list's distances and energies, per U, are from rougher runs with fewer k-points, on the structure relaxed from parallel spins. With the full k-points, and relaxed only where that promised a gain, this state lies 4.5 meV per U below parallel spins. Relaxing this order promised next to no gain, so its structure is the one to which the parallel start relaxed. The list leaves out further states, from −0.6 up."]}}